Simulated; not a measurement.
{"formula": "Rh6Sn4B", "space_group": "P6_3/mmc", "property": "surface energy and work function", "of": {"face": "(1 0 -1 0)", "termination": "Rh2Sn3, with 4 Rh at 0.81 Å beneath it as cut"}, "method": {"name": "r²SCAN on a slab", "program": "dft", "known_error": "In our r²SCAN tests, work functions were 0.2 eV too low on average and up to 0.7 (37 faces of 16 crystals), and five elements' mean surface energies within 21% of measurement; compounds' are untested."}, "notes": ["The surface stress is rough: in our test on one face of a metal, it went from 0.8 to 1.9 N/m with the mesh and the thickness.", "The cut breaks 20.7 Rh–Sn (2.69 to 2.83 Å), 10.4 Rh–Rh (2.79 Å) and 2.6 Sn–Sn (3.24 Å) bonds per nm², for the two new faces together.", "The slab is bare and stoichiometric. A learned potential (PET-OMat) chose its cut and starting positions, from which r²SCAN relaxed it. A reconstruction may have been missed, and no other thickness was tried.", "The values leave out spin–orbit coupling."], "structure": {"cell": {"a": 5.614, "c": 13.752}, "sites": [["Rh", "12k", 0.1679, 0.3358, 0.0936], ["Sn", "2b", 0, 0, 0.25], ["Sn", "2c", "1/3", "2/3", 0.25], ["Sn", "4f", "1/3", "2/3", 0.5759], ["B", "2a", 0, 0, 0]], "relaxed_in": "r²SCAN", "starting_structure": "a measured one from the Crystallography Open Database", "slab": {"atoms": 66, "thickness_A": 14.6, "surface_cell": {"a": 5.61, "b": 13.75, "gamma": 90.0}}}, "values": {"surface_energy_J_per_m2": 1.39, "work_function_eV": 4.35, "tensile_surface_stress_averaged_over_directions_N_per_m": 0.8, "outer_atoms_move_out_from_slab_middle_A": {"Sn": -0.11, "Rh": -0.03}}, "ground_state": {"method": "r²SCAN", "program": "dft", "energy_above_hull_meV_per_atom": 0, "magnetic_order": "none"}, "run_times": {"this_property": ["The learned potential PET-OMat, first guess at the structure, which DFT may not use (22 atoms): 8 s on 4 vCPUs (Intel Xeon).", "The learned potential PET-OMat, screening and relaxations of candidate slabs, 4 runs: from 58 s (at most 112 atoms, 1 face) to 4.8 min (at most 112 atoms, 11 faces) on 16 vCPUs (AMD EPYC), summing to 8.9 min.", "r²SCAN relaxation in a fixed cell, 5 runs (cell with vacuum): from 20 s (22 atoms, 49 k-points, 5 steps) to 3.7 min (66 atoms, 21 k-points, 5 steps) on 16 vCPUs (AMD EPYC), summing to 9.8 min.", "r²SCAN single point, 9 runs: from 16 s (22 atoms, 500 k-points) to 5.2 min (66 atoms, 40 k-points, cell with vacuum) on 16 vCPUs (AMD EPYC), summing to 17 min.", "Together these used 9.5 vCPU-hours.", "These runs were for 5 cuts of its faces together."]}}